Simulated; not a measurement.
{"formula": "Er", "space_group": "P6_3/mmc", "property": "relaxed structure and ground state", "method": {"name": "LDA", "program": "our DFT code", "in_general": "The crystal is relaxed with density functional theory in our DFT code, a plane-wave PAW code, using LDA, the local density approximation, with spin. DFT starts from a learned potential's guess (PET-MAD or PET-OMat) where that lies near the starting structure, and from the starting structure too where the guess goes far. A few collinear magnetic orders are tried wherever a moment survives, and the relaxation keeps the starting symmetry unless such an order lowers it. All this is at 0 K, for perfectly ordered crystals, without zero-point energy, spin–orbit coupling, a Hubbard U or long-range dispersion forces.", "caveats": ["Holding 4f in the core can leave false steps in formation energy against La and Lu, which keep it in the valence. We haven't measured them in LDA. A frozen 4f shell overstates the lanthanides' contraction. In our r²SCAN tests against measured cells, insulators' volumes were typically 2% too large with Pr or Nd and 1 to 2% too small with Dy to Tm, against 0.5% too large with Y, La or Lu.", "Our PAW files hold the 4f electrons of Er in the core, as those of a trivalent ion, so its 4f moments and levels are left out unless a method treats that shell by name."]}, "notes": ["Er is calculated as trivalent, with its 4f electrons held in the core, so their moment and levels are left out. Its PAW file is pslibrary's, regenerated by Quantum ESPRESSO 7.5's atomic code with an added f projector that was set by agreement with VASP.", "Holding 4f in the core can leave false steps in formation energy against La and Lu, which keep it in the valence. We haven't measured them in LDA. A frozen 4f shell overstates the lanthanides' contraction. In our r²SCAN tests against measured cells, insulators' volumes were typically 2% too large with Pr or Nd and 1 to 2% too small with Dy to Tm, against 0.5% too large with Y, La or Lu."], "structure": {"cell": {"a": 3.444, "c": 5.365}, "sites": [["Er", "2c", "1/3", "2/3", 0.25]], "relaxed_in": "LDA", "starting_structure": "a measured one from the Crystallography Open Database", "before_relaxation": {"space_group": "P6_3/mmc", "cell": {"a": 3.559, "c": 5.587}, "sites": [["Er", "2c", "1/3", "2/3", 0.25]]}}, "values": {"volume_Å3_per_atom": 27.56, "density_g_per_cm3": 10.08, "formation_energy_eV_per_atom": 0.0, "band_gap_eV": 0.0, "magnetic_order_without_4f_moments": "none"}, "measured": ["Measured at an unlisted temperature: a = 3.559 Å and c = 5.587 Å (Spedding et al., Acta Crystallographica, 1956; COD 9010995). The relaxed volume is 10.1% smaller."], "notes_on_the_results": {"notes": ["Relaxed Er: space group P6_3/mmc, 2 atoms in the primitive cell, 27.56 Å³ per atom, 10.08 g/cm³", "Neighbours: Er has 12 Er (6 at 3.34 and 6 at 3.44 Å) [anticuboctahedron].", "Formation energy: 0.000 eV per atom, from hcp Er (space group P6_3/mmc).", "Magnetism: no moments. No lower state came from starting with parallel or opposed spins. Er's 4f moment is left out, since its 4f electrons are held in the core.", "Band gap (LDA): none, so it is a metal. The density of states at the Fermi level, averaged over about 0.1 eV, is 1.64 per eV per atom."]}, "run_times": {"this_calculation": ["Our DFT code, LDA single point, 6 runs: from 1 s (2 atoms, 245 k-points, spin-polarised) to 9 s (4 atoms, 576 k-points, spin-polarised, light settings) on 4 vCPUs (AMD EPYC), summing to 27 s.", "Our DFT code, LDA relaxation, 2 runs (2 atoms): 6 s (1,764 k-points, 7 steps) and 10 s (4,693 k-points, 4 steps) on 4 vCPUs (AMD EPYC).", "Our DFT code, LDA single point with band energies (2 atoms, 1,152 k-points, bands at 300 k-points): 2 s on 4 vCPUs (AMD EPYC).", "Together these used 3.0 vCPU-minutes."]}}